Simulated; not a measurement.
{"formula": "Au5Al2Sn2", "space_group": "P-1", "property": "relaxed structure and formation energy", "method": {"name": "r²SCAN", "program": "our DFT code", "known_error": "On alloys and other crystals with few anions or none in our tests, it missed measured formation enthalpies by 0.05 eV per atom and volumes by 1.5% on average. Its competing phases and elements may have used any of our builds. Put on one zero, their energies agreed within 0.13 meV per atom in nine of ten, but about one magnetic run in fifty ended in another state."}, "notes": ["A learned potential took the relaxation's first steps, and DFT finished it. No distortion of lower symmetry was looked for, except any that an order of spins or orbitals brings, so the crystal may be unstable against one.", "The values with spin–orbit coupling rest on a further run, with no atom moved. All the others leave it out. In our tests on six compounds, our DFT code and VASP differed by 0.01 eV per atom on average in the coupling's effect on the formation energy.", "The hull is built from a list of measured and predicted phases of these elements, in the same method. Most of those were relaxed by a learned potential and then loosely by DFT, which in a few left the potential's cell as it was.", "In our tests the cohesive energies of 22 transition metals missed by 0.4 eV per atom on average, and a compound carries its elements' errors in proportion.", "The states at the Fermi level are averaged over about 0.1 eV.", "A label such as Au1 counts that element's sites, in the structure's order.", "The formation energy is relative to fcc Au, fcc Al and grey Sn.", "Our list of phases has no other structure of this formula, so none was compared.", "r²SCAN puts grey tin, the reference for Sn, about 0.1 eV per atom too far below white tin, the metal (against the real difference in Mehl et al., arXiv:2010.07168). So a metal's formation energy can be about 0.1 eV too high for each Sn atom, as our fit to measured intermetallics also finds, with a wide scatter. That changes its energy above the hull only where elemental Sn is a competing phase."], "values": {"formation_energy_eV_per_atom": -0.182, "energy_above_hull_meV_per_atom": 79, "cohesive_energy_eV_per_atom": 3.61, "band_gap_eV": 0.0, "states_at_fermi_level_per_eV_per_atom": 0.35, "unenhanced_sommerfeld_coefficient_mJ_per_K2_per_mol_of_atoms": 0.82, "density_g_per_cm3": 11.21, "volume_Å3_per_atom": 21.0, "magnetic_order": "none", "formation_energy_with_spin_orbit_eV_per_atom": -0.193, "band_gap_with_spin_orbit_eV": 0.0, "states_at_fermi_level_with_spin_orbit_per_eV_per_atom": 0.35, "dimensions_of_bonding": 3, "is_polar": false, "nearest_neighbours_Å": {"Au–Al": 2.56, "Au–Sn": 2.83}, "neighbours": {"Au1": "2 Al at 2.69 Å, 4 Au (2 at 2.87 and 2 at 3.07 Å) and 4 Sn (2 at 2.95 and 2 at 3.10 Å)", "Au2": "2 Al at 2.59 and 2.63 Å, 2 Au at 2.82 and 2.91 Å and 3 Sn (1 at 2.83, 1 at 2.86 and 1 at 2.87 Å)", "Au3": "3 Al (1 at 2.56, 1 at 2.58 and 1 at 2.62 Å), 2 Sn at 2.86 and 2.96 Å and 4 Au at 2.87 to 3.07 Å", "Al": "6 Au at 2.56 to 2.69 Å, 1 Al at 3.07 Å and 2 Sn at 3.26 and 3.34 Å", "Sn": "7 Au at 2.83 to 3.10 Å, 2 Al at 3.26 and 3.34 Å and 1 Sn at 3.42 Å"}, "lowest_mixture_of_other_formulas": [{"formula": "Au7Al4", "space_group": "P2_1/m", "share_of_atoms": 0.489, "formation_energy_eV_per_atom": -0.349, "structure_is_from": "our own calculations"}, {"formula": "AuSn", "space_group": "P6_3/mmc", "share_of_atoms": 0.444, "formation_energy_eV_per_atom": -0.13, "structure_is_from": "the Materials Project"}, {"formula": "AuAl2", "space_group": "Fm-3m", "share_of_atoms": 0.067, "formation_energy_eV_per_atom": -0.483, "structure_is_from": "the Materials Project"}], "energy_above_that_mixture_meV_per_atom": 79}, "structure": {"cell": {"a": 4.359, "b": 6.875, "c": 6.795, "alpha": 77.19, "beta": 77.33, "gamma": 75.13}, "sites": [["Au", "1a", 0, 0, 0], ["Au", "2i", 0.1428, 0.4686, 0.2989], ["Au", "2i", 0.4161, 0.0362, 0.2949], ["Al", "2i", 0.0292, 0.1705, 0.6024], ["Sn", "2i", 0.3736, 0.32, 0.9189]], "relaxed_in": "r²SCAN", "before_relaxation": {"source": "a calculated one from the Alexandria database", "space_group": "P-1", "cell": {"a": 4.628, "b": 6.745, "c": 7.137, "alpha": 71.35, "beta": 73.45, "gamma": 73.23}, "sites": [["Au", "1a", 0, 0, 0], ["Au", "2i", 0.1293, 0.4841, 0.2953], ["Au", "2i", 0.4318, 0.0298, 0.3007], ["Al", "2i", 0.0271, 0.1545, 0.6001], ["Sn", "2i", 0.3593, 0.3268, 0.921]]}}, "notes_on_the_results": {"notes": ["No lower state came from starting with parallel spins."]}, "run_times": {"relaxation_and_ground_state": ["The learned potential PET-MAD, first guess at the structure, which DFT may not use (9 atoms): 11 s on 4 vCPUs (AMD EPYC).", "Our DFT code, r²SCAN single point (9 atoms, 60 k-points, spin-polarised): 37 s on 4 vCPUs (Intel Xeon).", "Our DFT code, r²SCAN single point, 4 runs (9 atoms): from 6 s (192 k-points, light settings) to 14 s (540 k-points) on 16 vCPUs, summing to 40 s.", "Our DFT code, r²SCAN relaxation, 2 runs (9 atoms): 34 s (240 k-points, 8 steps) and 39 s (540 k-points, 7 steps) on 16 vCPUs (AMD EPYC).", "Our DFT code, r²SCAN single point with band energies (9 atoms, 270 k-points, bands at 649 k-points): 22 s on 16 vCPUs (Intel Xeon).", "Our DFT code, r²SCAN single point with density of states (9 atoms, 112 k-points, 896-point k-mesh for the density of states): 12 s on 16 vCPUs (AMD EPYC).", "Our DFT code, r²SCAN+SOC single point with density of states (9 atoms, 112 k-points, 896-point k-mesh for the density of states): 53 s on 16 vCPUs (AMD EPYC).", "Together these used 57 vCPU-minutes."]}}